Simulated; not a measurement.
{"formula": "Ca2TiVO6", "space_group": "P2_1/c", "property": "effective masses", "method": {"name": "r²SCAN+U without spin–orbit coupling or phonons, as the bare bands' conductivity masses, averaged over each edge's carriers at 300 K", "program": "The DFT code and BoltzTraP2 26.3.1"}, "notes": ["A carrier's mass is the harmonic mean over directions.", "The distance to the next band is the least at one k-point, among the states within 0.1 eV of the edge.", "A density-of-states mass is that of one band with both spins which would hold as many carriers.", "The moments are held in their order, which a real crystal may have lost at 300 K. Another order, even of nearly the same energy, can halve or double a heavy mass.", "These masses can depend strongly on the U, and with the same U two codes differed by a quarter in one of our tests. Real carriers in such a crystal may hop as small polarons, which are left out.", "Coordinates of k are in the reciprocal axes of the conventional cell.", "The remaining notes are on the crystal's structure and ground state.", "r²SCAN+U can choose the wrong magnetic order, or give one to a crystal that really has none.", "A U can give moments to a compound with one d electron that really has none, as it does the metal SrVO₃, and VO₂, whose ions really pair."], "caution": "Some of these results are doubtful; see the notes after them.", "structure": {"cell": {"a": 5.338, "b": 5.386, "c": 9.305, "beta": 124.91}, "sites": [["Ca", "4e", 0.2422, 0.0391, 0.749], ["Ti", "2a", 0, 0, 0], ["V", "2d", 0.5, 0, 0.5], ["O", "4e", 0.1687, 0.2113, 0.461], ["O", "4e", 0.2622, 0.7181, 0.4633], ["O", "4e", 0.3209, 0.0178, 0.2488]], "relaxed_in": "r²SCAN+U (U = 1.4 eV on Ti and 1 eV on V)", "starting_structure": "a calculated one from the Alexandria database"}, "values": {"electron_mass_mₑ": 0.98, "electron_masses_by_direction_mₑ": {"along b": 0.57, "along a": 0.8, "normal to the ab plane": 19}, "electron_density_of_states_mass_mₑ": 1.2, "effective_density_of_conduction_states_at_300_K_per_cm3": 3.2e+19, "conduction_bottom_at": "Γ", "distance_to_the_next_conduction_band_of_its_spin_eV": 0.0, "distance_to_the_conduction_bottom_of_the_other_spin_eV": 0.57, "hole_mass_mₑ": 5.0, "hole_masses_by_direction_mₑ": {"at 6° from the normal to the ab plane": 3.3, "at 6° from a": 5.8, "along b": 8.3}, "hole_density_of_states_mass_mₑ": 6.2, "effective_density_of_valence_states_at_300_K_per_cm3": 3.8e+20, "valence_top_at": "zone-boundary point k = (0.5, 0, 0)", "distance_to_the_next_valence_band_of_its_spin_eV": 0.0, "distance_to_the_valence_top_of_the_other_spin_eV": 1.56}, "ground_state": {"method": "r²SCAN+U", "program": "dft", "energy_above_hull_meV_per_atom": 7, "magnetic_order": "ferromagnetic"}, "notes_on_the_results": {"notes": ["The gap of these bands, 0.62 eV, is well under HSE06's, 2.09, but HSE06 can overstate the gaps of such compounds, so either may be the nearer."], "on_the_method": {"known_error": "We have no test on magnets or on bands as narrow as its holes', whose masses depend strongly on the functional and the U, and whose real carriers often hop as small polarons."}}, "run_times": {"this_property": ["r²SCAN+U single point with band energies, 7 runs (20 atoms, 192 k-points, spin-polarised): from 18 s (bands at 1 k-point) to 77 s (bands at 297 k-points) on 16 vCPUs (AMD EPYC), summing to 4.8 min.", "BoltzTraP2, band interpolation and Boltzmann transport (20 atoms, 4 bands, 594 irreducible k-points): 24 s on 4 vCPUs (AMD EPYC).", "Together these used 79 vCPU-minutes."]}}